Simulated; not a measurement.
{"formula": "ZnThN2", "space_group": "R-3m", "property": "refractive index and optical absorption", "method": {"name": "r²SCAN by independent particles, moved to HSE06's gap, without excitons, local fields, phonons or spin–orbit coupling", "program": "dft", "known_error": "In our tests on 54 crystals with direct gaps over 1.2 eV, it missed the refractive index measured below the gap by 3% on average, while Abbe numbers were about a quarter too high, and absorption near the edge was often only half the measured."}, "notes": ["The onsets share the error of HSE06's gap. In our tests on 150 semiconductors to which it gave 1 to 4 eV, HSE06 missed the measured gap by 0.3 eV on average, and was up to about 1 eV too narrow in ionic ones.", "Coordinates of k are in the reciprocal axes of the conventional cell.", "The remaining notes are on the crystal's structure and ground state.", "The gap in r²SCAN is typically 20 to 30% too narrow, by our tests.", "With spin–orbit coupling a gap in r²SCAN is usually too narrow, so it needn't be nearer the real one than the gap without."], "caution": "Some of these results are doubtful; see the notes after them.", "structure": {"cell": {"a": 3.819, "c": 17.323}, "sites": [["Zn", "3a", 0, 0, 0], ["Th", "3b", 0, 0, 0.5], ["N", "6c", 0, 0, 0.1043]], "relaxed_in": "r²SCAN", "starting_structure": "a calculated one from the Alexandria database"}, "values": {"refractive_index_at_long_wavelengths": 2.4, "electronic_permittivity": 5.76, "refractive_index_at_589_nm": 2.54, "refractive_index_at_589_nm_by_polarisation": {"across c": 2.49, "along c": 2.63}, "birefringence_at_long_wavelengths": 0.097, "birefringence_at_589_nm": 0.142, "abbe_number": 13, "onset_of_direct_absorption_at_1_per_μm_eV": 3.26, "onset_above_band_gap_eV": 0.18, "onset_of_direct_absorption_at_10_per_μm_eV": 3.38, "direct_absorption_at_589_nm_per_μm": 0, "efficiency_of_an_ideal_solar_cell_0.5_μm_thick_by_direct_absorption_percent": 2.4}, "ground_state": {"method": "r²SCAN", "program": "dft", "energy_above_hull_meV_per_atom": 0, "magnetic_order": "none"}, "notes_on_the_results": {"notes": ["Every transition is moved up by 0.68 eV, which makes the least direct gap 3.14 eV, as in HSE06. The band gap in HSE06 is 3.09 eV, and without phonons nothing is absorbed between the two.", "The transition across r²SCAN's least direct gap, at the zone-boundary point k = (0.5, 0, 0.5), is forbidden or nearly so: its Kane energy 2|p|²/m is under 0.01 eV. The first transition at that point whose mean Kane energy is 1 eV or more lies 2.54 eV higher.", "The polarisations' onsets lie close together: their spread, from where one reaches 1 per μm to where all do, is 0.04 eV.", "Up to 10 eV, the mean ε₂, smoothed by 0.1 eV, has 5 peaks, of which the lowest in energy and the most prominent are 8.2 at 4.3 eV, 9.2 at 5.4 eV, 8.1 at 6.8 eV and 5.2 at 9.0 eV.", "Sunlight (AM1.5G) offers 1.4 mA/cm² above the band gap of 3.09 eV, of which a film 500 nm thick on a mirror, with no reflection at its front, absorbs 0.9 by direct transitions. With only the radiative loss of a perfect absorber with that gap, a film's efficiency would be 2.4%.", "Spin–orbit coupling, which is left out, narrows the least direct gap by 0.25 eV, and may move the onsets by as much."]}, "run_times": {"this_property": ["HSE06 single point with band energies (4 atoms, 196 k-points, bands at 5 k-points): 9 s on 16 vCPUs (AMD EPYC).", "r²SCAN single point with independent-particle optics (4 atoms, 256 k-points, 45 bands, k·p interpolation between the k-points): 17 s on 4 vCPUs (Intel Xeon).", "r²SCAN single point with independent-particle optics (4 atoms, 256 k-points, 1 k-point for the optics, 20 empty bands): 6 s on 4 vCPUs (Intel Xeon).", "Together these used 3.9 vCPU-minutes."]}}